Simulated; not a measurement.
{"formula": "CaB2C6", "space_group": "Fmm2", "property": "large polarons", "method": {"name": "r²SCAN, by Fröhlich's model and Feynman's solution of it, from the band masses, the Born charges and the vibrations at Γ", "program": "dft", "known_error": "In our tests on six simple semiconductors and halides, the electrons' coupling lay within 20% of the value that follows from measurements in five (listed by Devreese, arXiv:cond-mat/0004497) and was half of it in CuCl (whose measured phonon we took from memory), and holes, edges of d or f bands and compounds of Pb, Bi or Po weren't tested."}, "notes": ["Masses are in electron masses, at the polar phonons' energy from each band edge, and α is the Fröhlich coupling. The model leaves out short-range forces, which can trap a carrier whatever its α.", "Here k is in the reciprocal vectors of the cell that is given."], "caution": "Some of these results are doubtful; see the notes after them.", "values": {"electron_frohlich_coupling": null, "electron_polaron_binding_meV": null, "electron_polaron_mass_m_e": null, "hole_frohlich_coupling": null, "hole_polaron_binding_meV": null, "hole_polaron_mass_m_e": null, "mean_longitudinal_polar_phonon_meV": 40}, "structure": {"cell": {"a": 5.145, "b": 8.849, "c": 9.01}, "sites": [["Ca", "4a", 0, 0, 0], ["B", "8c", 0, 0.2422, 0.336], ["C", "8b", 0.25, 0.25, 0.0841], ["C", "8b", 0.25, 0.25, 0.4234], ["C", "8c", 0, 0.2483, 0.1648]], "relaxed_in": "r²SCAN", "starting_structure": "a calculated one from the Materials Project"}, "ground_state": {"method": "r²SCAN", "program": "dft", "energy_above_hull_meV_per_atom": 42, "magnetic_order": "none"}, "notes_on_the_results": {"notes": ["ε∞ is 10.13 and ε₀ is 14.0, and 1/ε∞ − 1/ε₀, as a mean over directions, is 0.0328. The longitudinal polar modes that screen most lie between 15 and 179 meV. One mean stands for them only roughly.", "Electrons, at a point near k = (0.33, 0, 1): the conductivity mass is 0.24, and α uses ⟨√m⟩² = 0.28. Summed over the polar modes, α is 0.39, and with a mean phonon of 41 meV the length √(ħ/2mω) is 18.3 Å. The polaron is bound by 16.1 meV, and its mass is 0.26. By direction and band, the masses run from about 0.17 to 0.93 or more, so one mass stands for them only roughly. None of these numbers for the electrons counts as a value, since in r²SCAN another valley at Γ, or a flat stretch of the band, lies within 0.05 eV of their edge, and the model leaves that out.", "Holes, at a point near k = (0.33, 0, 1): the conductivity mass is 0.23, and α uses ⟨√m⟩² = 0.29. Summed over the polar modes, α is 0.42, and with a mean phonon of 42 meV the length √(ħ/2mω) is 17.8 Å. The polaron is bound by 17.9 meV, and its mass is 0.25. With the band's anisotropy, the coupling is taken to add to the polaron's mass as α = 0.53 would in a round band. By direction and band, the masses run from about 0.14 to 2.4 or more, so one mass stands for them only roughly. None of these numbers for the holes counts as a value, since in r²SCAN another valley at a point near k = (0.33, 0.28, 1), or a flat stretch of the band, lies within 0.05 eV of their edge, and the model leaves that out.", "With so narrow a calculated gap, ε∞ and a light band's mass can be far off, and the polarons' values with them.", "The remaining notes are on the crystal's structure and ground state.", "At its size, the gap in r²SCAN is typically 20 to 40% too narrow, by our tests, and can be under half the real one."]}, "run_times": {"this_property": ["r²SCAN DFPT Γ-point phonons, permittivity and Born charges with their ground state (9 atoms, 360 k-points, 1,080-point k-mesh for the density and further k-points of its own for the field's response): 4.4 min on 4 vCPUs (Intel Xeon Platinum 8488C).", "r²SCAN single point with band energies, 8 runs (9 atoms, 6×6×6 k-mesh): from 9 s (bands at 1 k-point) to 24 s (bands at 99 k-points) on 4 vCPUs (Intel Xeon), summing to 2.1 min.", "Together these used 26 vCPU-minutes."]}}